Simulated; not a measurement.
{"formula": "NaY2RuO6", "space_group": "P2_1/c", "property": "Bader charges", "method": {"name": "r²SCAN, with Bader's analysis of the density", "program": "our DFT code", "known_error": "In our tests on over 100 crystals, our DFT code's and VASP's mean charges of an element differed by 0.01 e in the median, and by about 0.3 e at most, in perchlorates, where our DFT code's match a calculation with all the electrons."}, "notes": ["A Bader charge is not an oxidation state: in a salt it's usually smaller, and in an alloy it also counts how the atoms share the space.", "Our own script averages the atoms' charges, and gives any maximum of the density on a bond between two like atoms of a non-metal or metalloid to those atoms.", "The remaining notes are on the crystal's structure and ground state.", "r²SCAN can choose the wrong magnetic order, or give one to a crystal that really has none."], "caution": "The crystal's structure or ground state is in some doubt; see the notes after the results.", "structure": {"cell": {"a": 5.364, "b": 5.777, "c": 9.367, "beta": 123.29}, "sites": [["Na", "2a", 0, 0, 0], ["Y", "4e", 0.217, 0.0729, 0.7419], ["Ru", "2d", 0.5, 0, 0.5], ["O", "4e", 0.1484, 0.1726, 0.4452], ["O", "4e", 0.2543, 0.718, 0.4161], ["O", "4e", 0.4105, 0.0681, 0.2719]], "relaxed_in": "r²SCAN", "starting_structure": "a calculated one from the Open Quantum Materials Database"}, "values": {"mean_charges_e": {"Na": 0.86, "Y": 2.25, "Ru": 2.11, "O": -1.24}, "mean_basin_volumes_Å3": {"Na": 7.0, "Y": 12.5, "Ru": 9.6, "O": 13.3}}, "ground_state": {"method": "r²SCAN", "program": "our DFT code", "energy_above_hull_meV_per_atom": 12, "magnetic_order": "antiferromagnetic"}, "notes_on_the_results": {"notes": ["The remaining notes are on the crystal's structure and ground state.", "Without a U, the gap in r²SCAN of a compound with moments on an open d shell can be several times too narrow.", "The ground state leaves out spin–orbit coupling, which is strong on Ru, and can change or remove the moments, and with them the order and any gap."]}, "run_times": {"this_property": ["Our DFT code, r²SCAN single point with Bader charges (20 atoms, 160 k-points, spin-polarised): 52 s on 16 vCPUs (Intel Xeon)."]}}